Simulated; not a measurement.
{"material": "amorphous SiO₂/largely crystalline HfO₂ with an oxide layer of 75% W and 25% Ge", "family": "dipole layers between amorphous silica and largely crystalline hafnia", "design": {"dopant": "W", "codopant": "Ge", "share": 25}, "added_cations_1e14_per_cm2": {"Ge": 1.81, "W": 5.44}, "method": "Learned potentials made this structure. NEP89 quenched the two films, and PET-MAD relaxed them, and then, with every mass set to 25 u, melted the middle of the stack at 5000 K, held it at 3200 K for 4.5 ps, cooled it to 1400 K in 9 ps and then to 100 K, and relaxed it. r²SCAN at 500 eV (PAW, Γ point, dipole correction) then relaxed it for up to 12 steps, towards 0.12 eV/Å. Atoms tagged 0 stayed where the potentials put them, and those tagged 2 moved as one body. The undoped stacks' and crystalline oxides' values were calculated beforehand in the DFT code, with the same PAW files. A threshold shift is the vacuum step of a blank, which is the same stack with a layer of HfO₂, less this stack's.", "check_against_measurements": "This method missed its check: for six elements, differences between mean shifts were 0.32 V off, where 0.25 was allowed and predicting no change gives 0.44. That supports a large change's direction, and not its size. The other quantities are unchecked. No measured shift was compared for Ge. No measured shift was compared for W.", "limits": "There is no silicon channel, gate metal or fixed charge, and the layer was put at the interface by hand. The potentials have no explicit long-range electrostatics. PET-MAD's energies favour large dipoles more than r²SCAN's do, so it probably exaggerates differences between layers. The slab's free faces can set its gap. The melt's height is fixed by an assumed volume for each oxide, which the added thickness mostly repeats.", "note": "This is one small glass. Its step scatters from glass to glass by 0.6 to 1.2 V, depending on the layer, so only the mean of many is a prediction. A state's shares are as the DFT code divides it among the atoms, and another division would give other shares.", "zero_of_the_shifts": "The blank only adds HfO₂ to HfO₂, which should shift nothing, yet its vacuum step lies 0.26 ± 0.05 V from that of the stack with no layer, for an unknown cause. So the zero of these shifts is unsure by about that much, and those from the blank were mostly more negative than the measured ones.", "threshold_shift_of_all_cells_V": {"mean": -0.291, "standard_error": 0.09, "cells": 120, "mean_from_the_stack_with_no_layer": -0.028}, "r2SCAN": {"vacuum_step_hafnia_less_silica_eV": -0.826, "slab_gap_eV": 2.627, "highest_filled_state_shares": {"O": 0.95, "Si": 0.0, "Hf": 0.04, "W": 0.0, "Ge": 0.0}, "lowest_empty_state_shares": {"O": 0.38, "Si": 0.0, "Hf": 0.06, "W": 0.55, "Ge": 0.01}, "threshold_shift_V": -1.036, "largest_force_left_eV_per_angstrom": 0.081, "dopants": {"Ge": {"effective_coordination_number": 3.95, "oxygen_bond_angstrom": 1.739, "share_of_its_oxygens_on_Si": 0.12, "share_of_its_oxygens_on_Hf": 0.75}, "W": {"effective_coordination_number": 4.44, "oxygen_bond_angstrom": 1.833, "share_of_its_oxygens_on_Si": 0.11, "share_of_its_oxygens_on_Hf": 0.56}}, "Si_O_Si_bridges": 46, "oxygens_on_one_Si": 4, "O_O_bonds": 0}, "structure_from_the_learned_potentials": {"cell_angstrom": [10.5, 10.5, 30.0], "elements": "O O O O Si O Si O O O O O Si O O Si Si Si O Si Si O O O Si O Si O O Si O O O Si O O O O O Si Si O O Si O O O O O Si Si O O O O O O Si Si O Si O O O Si Si O O Si O O Si O Hf Hf O O O O O O O O O O O O Hf O O Hf Hf O O O Hf Hf O O Hf O Hf Hf O Hf Hf Hf Hf O O Hf O Hf O O O O O O O O O O Hf O O O O Hf Hf Hf Hf O O O O Hf O Hf O O Hf O O W O O O O O O W O O Ge O W O O O O O O Ge W W O W O O O O O O", "tags": "010011110010000101000110111100010010000011101100100010111111000110101101212112222211122112221222111211121121112222121111211121222112122222212111111111111111111111111111111111", "positions_angstrom": [[7.958, 3.794, 7.479], [6.113, 8.491, 9.884], [5.118, 6.359, 5.179], [9.864, 5.05, 5.928], [2.893, 9.725, 9.355], [0.781, 2.881, 9.578], [3.416, 4.427, 10.774], [4.509, 0.449, 14.508], [9.252, 0.925, 7.63], [0.346, 1.408, 5.497], [4.674, 3.659, 11.432], [6.62, 9.999, 7.493], [1.799, 3.466, 8.441], [5.679, 4.941, 7.267], [5.818, 0.955, 5.32], [0.608, 8.151, 11.909], [1.825, 1.175, 6.175], [6.041, 8.598, 11.521], [1.164, 7.209, 6.386], [4.845, 2.131, 5.87], [5.746, 4.946, 5.635], [6.41, 3.556, 9.521], [6.91, 2.243, 11.722], [1.703, 10.051, 6.18], [0.9, 1.406, 10.226], [4.687, 7.996, 12.192], [7.882, 6.239, 11.746], [6.932, 4.952, 11.613], [5.318, 7.782, 7.508], [0.31, 5.913, 6.96], [3.46, 8.271, 5.834], [2.156, 4.04, 11.74], [8.858, 8.914, 8.659], [5.643, 9.071, 8.442], [2.978, 8.698, 10.556], [2.117, 8.838, 8.259], [7.311, 4.863, 5.17], [4.976, 3.59, 5.118], [1.847, 2.175, 7.463], [2.095, 8.552, 6.66], [9.453, 7.48, 9.31], [0.178, 7.792, 10.365], [7.678, 0.566, 9.794], [9.296, 1.217, 6.001], [4.19, 2.25, 19.004], [3.141, 3.897, 9.256], [4.357, 10.012, 8.76], [9.771, 6.56, 7.985], [8.498, 6.544, 10.258], [6.4, 3.652, 7.951], [5.002, 7.804, 5.908], [8.697, 2.614, 5.424], [6.298, 10.157, 11.881], [8.28, 0.032, 5.451], [10.264, 0.353, 9.808], [8.799, 0.389, 12.132], [3.613, 6.034, 10.776], [8.949, 0.03, 8.929], [7.412, 0.739, 11.396], [5.948, 8.348, 15.216], [6.719, 10.214, 5.855], [3.318, 1.574, 5.597], [5.481, 2.404, 7.38], [0.655, 1.693, 11.838], [10.348, 0.439, 12.575], [8.514, 4.124, 5.982], [2.289, 0.649, 9.841], [6.064, 8.851, 5.231], [6.26, 3.593, 11.11], [7.182, 7.649, 12.145], [1.253, 4.799, 7.692], [3.329, 7.458, 11.502], [6.341, 2.4, 23.058], [0.374, 2.191, 17.661], [7.806, 2.397, 24.451], [10.333, 0.588, 14.159], [10.377, 4.205, 21.255], [1.088, 5.9, 23.061], [1.088, 9.404, 23.058], [1.091, 2.403, 23.068], [9.064, 9.413, 22.86], [3.852, 7.654, 24.817], [10.009, 9.265, 19.112], [3.905, 9.71, 16.581], [4.81, 9.108, 19.195], [6.658, 4.146, 24.88], [3.815, 9.414, 22.861], [2.853, 2.341, 20.556], [5.814, 4.896, 16.823], [3.85, 4.152, 24.828], [5.228, 7.648, 23.351], [7.811, 5.897, 24.45], [10.165, 6.126, 19.108], [1.413, 7.653, 24.87], [9.066, 2.401, 22.868], [5.222, 0.65, 23.35], [9.203, 5.733, 20.718], [9.247, 2.667, 18.679], [2.386, 0.508, 21.118], [10.472, 0.653, 23.353], [5.023, 0.468, 21.057], [1.826, 5.387, 16.368], [3.42, 9.451, 20.768], [6.664, 7.648, 24.876], [5.898, 10.318, 15.815], [6.083, 1.058, 19.448], [7.811, 9.402, 24.447], [3.462, 5.938, 20.845], [6.166, 7.53, 17.695], [10.24, 0.653, 21.284], [2.56, 5.9, 24.447], [6.338, 9.399, 23.061], [2.559, 2.401, 24.455], [9.098, 4.152, 24.824], [2.254, 7.548, 20.872], [1.407, 0.65, 24.879], [9.895, 0.664, 16.824], [1.122, 2.244, 19.543], [2.335, 9.134, 18.949], [1.877, 9.537, 14.833], [9.098, 0.65, 24.825], [9.991, 7.669, 21.196], [5.099, 4.359, 21.132], [9.018, 9.676, 20.716], [6.655, 0.65, 24.876], [2.496, 4.29, 20.74], [3.849, 0.653, 24.823], [1.41, 4.154, 24.882], [10.476, 7.653, 23.348], [9.555, 2.429, 20.565], [0.753, 7.792, 19.366], [10.474, 4.15, 23.356], [3.277, 4.204, 17.304], [9.065, 5.903, 22.864], [9.103, 7.654, 24.817], [3.818, 5.898, 22.864], [2.56, 9.405, 24.445], [3.816, 2.405, 22.869], [5.223, 4.146, 23.355], [9.295, 8.645, 15.397], [6.339, 5.896, 23.065], [3.549, 8.091, 17.731], [7.863, 0.904, 20.327], [4.32, 6.484, 19.066], [5.996, 7.635, 19.469], [9.989, 7.925, 13.039], [0.663, 3.953, 16.829], [5.128, 2.252, 16.306], [6.313, 0.239, 17.725], [0.796, 9.748, 12.023], [8.758, 5.871, 13.076], [2.855, 0.338, 15.355], [0.186, 6.225, 15.255], [0.051, 3.546, 13.75], [6.538, 4.342, 20.192], [6.382, 3.209, 18.843], [9.281, 6.993, 14.549], [5.502, 5.81, 14.123], [7.098, 6.008, 19.874], [2.119, 1.305, 16.689], [2.344, 1.819, 14.057], [1.798, 6.98, 17.654], [5.03, 7.556, 21.222], [9.281, 10.45, 15.412], [4.885, 3.469, 17.49], [5.767, 6.57, 15.613], [3.953, 6.704, 16.164], [1.709, 3.39, 13.436], [7.627, 0.302, 15.045], [7.331, 8.621, 20.115], [1.949, 7.319, 12.352], [7.795, 6.44, 15.478], [2.436, 4.618, 14.523], [8.005, 3.91, 20.938]]}, "structure_after_r2SCAN": {"cell_angstrom": [10.5, 10.5, 30.0], "elements": "O O O O Si O Si O O O O O Si O O Si Si Si O Si Si O O O Si O Si O O Si O O O Si O O O O O Si Si O O Si O O O O O Si Si O O O O O O Si Si O Si O O O Si Si O O Si O O Si O Hf Hf O O O O O O O O O O O O Hf O O Hf Hf O O O Hf Hf O O Hf O Hf Hf O Hf Hf Hf Hf O O Hf O Hf O O O O O O O O O O Hf O O O O Hf Hf Hf Hf O O O O Hf O Hf O O Hf O O W O O O O O O W O O Ge O W O O O O O O Ge W W O W O O O O O O", "tags": "010011110010000101000110111100010010000011101100100010111111000110101101212112222211122112221222111211121121112222121111211121222112122222212111111111111111111111111111111111", "positions_angstrom": [[7.958, 3.794, 7.479], [6.113, 8.477, 9.878], [5.118, 6.359, 5.179], [9.864, 5.05, 5.928], [2.895, 9.725, 9.359], [0.777, 2.876, 9.57], [3.417, 4.423, 10.771], [4.548, 0.316, 14.46], [9.252, 0.925, 7.63], [0.346, 1.408, 5.497], [4.686, 3.673, 11.423], [6.62, 9.999, 7.493], [1.799, 3.466, 8.441], [5.679, 4.941, 7.267], [5.818, 0.955, 5.32], [0.61, 8.151, 11.906], [1.825, 1.175, 6.175], [6.051, 8.566, 11.517], [1.164, 7.209, 6.386], [4.845, 2.131, 5.87], [5.746, 4.946, 5.635], [6.414, 3.539, 9.516], [6.894, 2.218, 11.718], [1.703, 10.051, 6.18], [0.9, 1.403, 10.225], [4.695, 7.966, 12.187], [7.911, 6.215, 11.741], [6.969, 4.924, 11.597], [5.318, 7.782, 7.508], [0.31, 5.913, 6.96], [3.46, 8.271, 5.834], [2.168, 4.014, 11.739], [8.858, 8.914, 8.659], [5.643, 9.071, 8.442], [2.996, 8.698, 10.555], [2.117, 8.838, 8.259], [7.311, 4.863, 5.17], [4.976, 3.59, 5.118], [1.847, 2.175, 7.463], [2.095, 8.552, 6.66], [9.457, 7.482, 9.31], [0.182, 7.8, 10.357], [7.677, 0.553, 9.794], [9.296, 1.217, 6.001], [4.317, 2.125, 18.987], [3.143, 3.889, 9.254], [4.357, 10.012, 8.76], [9.771, 6.56, 7.985], [8.509, 6.54, 10.25], [6.4, 3.652, 7.951], [5.002, 7.804, 5.908], [8.697, 2.614, 5.424], [6.312, 10.122, 11.881], [8.28, 0.032, 5.451], [10.27, 0.35, 9.799], [8.807, 0.382, 12.121], [3.596, 6.031, 10.754], [8.95, 0.028, 8.929], [7.412, 0.718, 11.398], [6.029, 8.247, 15.25], [6.719, 10.214, 5.855], [3.318, 1.574, 5.597], [5.481, 2.404, 7.38], [0.657, 1.686, 11.837], [10.353, 0.428, 12.571], [8.514, 4.124, 5.982], [2.292, 0.651, 9.84], [6.064, 8.851, 5.231], [6.27, 3.578, 11.106], [7.196, 7.617, 12.141], [1.253, 4.799, 7.692], [3.33, 7.451, 11.496], [6.504, 2.221, 23.046], [0.436, 2.084, 17.647], [7.969, 2.219, 24.438], [10.337, 0.558, 14.154], [10.513, 4.029, 21.242], [1.251, 5.722, 23.049], [1.252, 9.226, 23.046], [1.254, 2.224, 23.056], [9.227, 9.234, 22.848], [4.015, 7.475, 24.805], [10.15, 9.098, 19.104], [3.938, 9.598, 16.562], [4.95, 8.943, 19.176], [6.821, 3.967, 24.868], [3.978, 9.236, 22.849], [2.961, 2.187, 20.517], [5.913, 4.754, 16.761], [4.013, 3.973, 24.815], [5.391, 7.47, 23.339], [7.974, 5.718, 24.437], [10.323, 5.947, 19.106], [1.576, 7.474, 24.858], [9.23, 2.222, 22.856], [5.385, 0.472, 23.338], [9.347, 5.557, 20.704], [9.347, 2.581, 18.691], [2.548, 0.353, 21.117], [10.635, 0.474, 23.34], [5.188, 0.295, 21.025], [1.912, 5.276, 16.354], [3.569, 9.294, 20.768], [6.827, 7.469, 24.864], [5.937, 10.226, 15.794], [6.224, 0.922, 19.428], [7.974, 9.223, 24.435], [3.604, 5.772, 20.84], [6.313, 7.352, 17.676], [10.386, 0.48, 21.269], [2.724, 5.722, 24.435], [6.501, 9.221, 23.049], [2.722, 2.223, 24.443], [9.261, 3.973, 24.812], [2.404, 7.377, 20.891], [1.57, 0.471, 24.867], [9.912, 0.574, 16.823], [1.244, 2.074, 19.505], [2.477, 8.967, 18.973], [1.898, 9.471, 14.777], [9.261, 0.471, 24.813], [10.138, 7.498, 21.182], [5.254, 4.209, 21.112], [9.163, 9.506, 20.708], [6.818, 0.472, 24.864], [2.629, 4.136, 20.719], [4.012, 0.474, 24.811], [1.573, 3.975, 24.87], [10.639, 7.474, 23.336], [9.674, 2.257, 20.569], [0.89, 7.628, 19.378], [10.638, 3.971, 23.344], [3.383, 4.1, 17.285], [9.228, 5.724, 22.852], [9.266, 7.475, 24.805], [3.981, 5.719, 22.852], [2.722, 9.226, 24.433], [3.978, 2.226, 22.857], [5.386, 3.968, 23.343], [9.355, 8.577, 15.397], [6.502, 5.717, 23.053], [3.662, 7.956, 17.716], [8.01, 0.74, 20.292], [4.449, 6.331, 19.046], [6.133, 7.484, 19.451], [9.986, 7.926, 13.025], [0.765, 3.836, 16.802], [5.173, 2.115, 16.267], [6.394, 0.104, 17.703], [0.806, 9.747, 12.01], [8.818, 5.838, 13.047], [2.903, 0.236, 15.327], [0.287, 6.164, 15.218], [0.102, 3.495, 13.792], [6.684, 4.195, 20.157], [6.504, 3.091, 18.789], [9.358, 6.929, 14.542], [5.633, 5.731, 14.098], [7.253, 5.852, 19.846], [2.171, 1.19, 16.67], [2.39, 1.742, 14.038], [1.912, 6.865, 17.631], [5.2, 7.381, 21.203], [9.31, 10.376, 15.4], [4.981, 3.338, 17.463], [5.868, 6.453, 15.612], [4.058, 6.58, 16.142], [1.749, 3.319, 13.432], [7.658, 0.212, 15.018], [7.469, 8.474, 20.089], [1.95, 7.316, 12.341], [7.908, 6.342, 15.482], [2.526, 4.534, 14.5], [8.123, 3.736, 20.94]]}, "run_times": ["melt and quench of 2 cells with the learned potential PET-MAD, 64 runs (174 atoms): 2,269 to 6,109 s each on 4 vCPUs (AMD EPYC, Intel Xeon).", "r²SCAN relaxation, 127 runs (174 atoms): 127 to 1,361 s each on 16 vCPUs (AMD EPYC, Intel Xeon).", "HSE06 single point, 4 runs (174 atoms): 421 to 807 s each on 16 vCPUs (AMD EPYC, Intel Xeon)."]}